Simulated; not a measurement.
{"formula": "Ba2SiTe2S2", "space_group": "P2_1/m", "property": "relaxed structure and formation energy", "method": {"name": "r²SCAN+rVV10", "program": "dft", "known_error": "On compounds with a large volume per atom in our tests, it missed measured formation enthalpies by 0.06 eV per atom and volumes by 1.7% on average. Its competing phases and elements may have used any of our builds. Put on one zero, their energies agreed within 0.13 meV per atom in nine of ten, but about one magnetic run in fifty ended in another state."}, "notes": ["A learned potential took the relaxation's first steps, and DFT finished it. No distortion of lower symmetry was looked for, except any that an order of spins or orbitals brings, so the crystal may be unstable against one.", "The values with spin–orbit coupling rest on a further run, with no atom moved. All the others leave it out.", "The hull is built from a list of measured and predicted phases of these elements, in the same method. Most of those were relaxed by a learned potential and then loosely by DFT, which in a few left the potential's cell as it was.", "A label such as Ba1 counts that element's sites, in the structure's order.", "The formation energy is relative to bcc Ba, diamond Si, trigonal Te and orthorhombic S₈.", "Our list of phases has no other structure of this formula, so none was compared.", "The gap in r²SCAN+rVV10 is typically 20 to 30% too narrow, by our tests.", "With spin–orbit coupling a gap in r²SCAN+rVV10 is usually too narrow, so it needn't be nearer the real one than the gap without."], "values": {"formation_energy_eV_per_atom": -1.634, "energy_above_hull_meV_per_atom": 0, "cohesive_energy_eV_per_atom": 4.55, "band_gap_eV": 1.85, "gap_is_direct": false, "least_direct_gap_eV": 2.09, "density_g_per_cm3": 4.7, "volume_Å3_per_atom": 31.36, "magnetic_order": "none", "formation_energy_with_spin_orbit_eV_per_atom": -1.63, "band_gap_with_spin_orbit_eV": 1.74, "least_direct_gap_with_spin_orbit_eV": 1.99, "dimensions_of_bonding": 3, "is_polar": false, "nearest_neighbours_Å": {"Si–S": 2.13, "Si–Te": 2.51, "Ba–S": 3.2}, "neighbours": {"Ba1": "4 S (2 at 3.22 and 2 at 3.31 Å), 5 Te at 3.54 to 3.98 Å and 1 Si at 3.68 Å", "Ba2": "4 S (2 at 3.20 and 2 at 3.25 Å) and 4 Te (1 at 3.56, 1 at 3.64 and 2 at 3.68 Å) [1 more Te at 4.23 Å]", "Si": "2 S at 2.13 Å (105° apart) and 2 Te at 2.51 Å [SiS₂Te₂ tetrahedron, angles 105 to 121°]", "Te1": "1 Si at 2.51 Å and 4 Ba (1 at 3.54, 1 at 3.56 and 2 at 3.68 Å)", "Te2": "1 Si at 2.51 Å and 5 Ba at 3.59 to 3.98 Å", "S": "1 Si at 2.13 Å and 4 Ba at 3.20 to 3.31 Å"}, "lowest_mixture_of_other_formulas": [{"formula": "Ba2SiS4", "space_group": "P2_1/m", "share_of_atoms": 0.5, "formation_energy_eV_per_atom": -1.919, "structure_is_by_analogy": true}, {"formula": "Ba2Si2Te5", "space_group": "Pna2_1", "share_of_atoms": 0.214, "formation_energy_eV_per_atom": -1.046, "structure_is_by_analogy": true}, {"formula": "Ba2SiTe5", "space_group": "Pnma", "share_of_atoms": 0.191, "formation_energy_eV_per_atom": -1.136, "structure_is_by_analogy": true}, {"formula": "BaTe", "space_group": "Fm-3m", "share_of_atoms": 0.095, "formation_energy_eV_per_atom": -2.114, "structure_is_from": "the Materials Project"}], "energy_above_that_mixture_meV_per_atom": -33}, "structure": {"cell": {"a": 7.223, "b": 6.99, "c": 9.173, "beta": 108.55}, "sites": [["Ba", "2e", 0.2069, 0.25, 0.0474], ["Ba", "2e", 0.2251, 0.25, 0.5578], ["Si", "2e", 0.7971, 0.25, 0.2035], ["Te", "2e", 0.6079, 0.25, 0.3906], ["Te", "2e", 0.6268, 0.25, 0.9188], ["S", "4f", 0.0148, 0.5082, 0.7459]], "relaxed_in": "r²SCAN+rVV10", "before_relaxation": {"source": "a calculated one from the Open Quantum Materials Database", "space_group": "P2_1/m", "cell": {"a": 7.365, "b": 7.047, "c": 9.285, "beta": 108.36}, "sites": [["Ba", "2e", 0.2097, 0.25, 0.0483], ["Ba", "2e", 0.223, 0.25, 0.5568], ["Si", "2e", 0.7973, 0.25, 0.2033], ["Te", "2e", 0.609, 0.25, 0.3894], ["Te", "2e", 0.627, 0.25, 0.9207], ["S", "4f", 0.017, 0.5089, 0.7468]]}}, "notes_on_the_results": {"notes": ["Through its 5 Te and 4 S, Ba1 shares faces with 4 Ba and 1 Si, edges with 4 Ba and 3 Si, and corners with 9 Ba. Through its 4 Te and 4 S, Ba2 shares faces with 2 Ba, edges with 6 Ba and 3 Si, and corners with 7 Ba and 2 Si. Through its 2 Te and 2 S, Si shares a face with 1 Ba, edges with 6 Ba, and corners with 2 Ba.", "The relaxed crystal is itself among the listed phases, one from OQMD.", "No moments survive from a start with parallel spins.", "The band gap is indirect, from Γ to the zone-boundary point k = (0.5, 0, 0). The least direct gap lies at the zone-boundary point k = (0.5, 0, 0). Here k is in the reciprocal axes of the conventional cell."]}, "run_times": {"relaxation_and_ground_state": ["The learned potential PET-MAD, first guess at the structure, which DFT may not use (14 atoms): 18 s on 4 vCPUs (AMD EPYC).", "r²SCAN+rVV10 single point, 3 runs (14 atoms): from 7 s (18 k-points) to 45 s (100 k-points) on 4 vCPUs, summing to 62 s.", "r²SCAN+rVV10 relaxation (14 atoms, 24 k-points, 6 steps): 28 s on 4 vCPUs (Intel Xeon 6975P-C).", "r²SCAN+rVV10 single point with band energies, 3 runs (14 atoms, 24 k-points): from 8 s (bands at 10 k-points) to 36 s (bands at 76 k-points) on 4 vCPUs, summing to 54 s.", "r²SCAN+rVV10+SOC single point with band energies (14 atoms, 18 k-points, bands at 13 k-points): 45 s on 4 vCPUs (Intel Xeon 6975P-C).", "r²SCAN+rVV10+SOC single point with band energies (14 atoms, 18 k-points, with a search for the band edges over many further k-points): 24 s on 16 vCPUs (Intel Xeon).", "Together these used 20 vCPU-minutes."]}}